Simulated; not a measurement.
{"material": "Pnma YAlO₃(100) on Pm-3m RuAl(110)", "what": "A dielectric film's permittivity, and the inverse capacitance of its ideal interface, calculated in r²SCAN+rVV10", "check_against_measurements": "The interface capacitance from this method failed its check against measurements, so it is only an ideal, abrupt interface's and shouldn't be taken for a real device's. On six measured capacitors it did worse than guessing, being about 60 m²/F too low for two of amorphous Al₂O₃, for which sapphire stood in, and from 7 too low to 9 too high for the others. The permittivities were far better than guessing, but also missed the bars that were set beforehand: the static one through a few crystals with soft modes, and the electronic one narrowly.", "cell": {"method": "Both lattices are from r²SCAN+rVV10 in VASP, and the electrode is strained to fit the film. This is the pair's smallest fit, whose faces needn't be those that would grow. The learned potential PET-MAD, with D3's dispersion, relaxed 32 placings and chose the endings and how the two lie. r²SCAN+rVV10 in our DFT code then relaxed the stack to 0.01 eV/Å, within any symmetry that it nearly had, and with the electrode's last 3 Å held where that potential left it. The DFT runs have no spin. It wasn't searched for unstable modes, and nothing tests whether the two would react.", "film": {"bulk_lattice_lengths_A": [5.308, 7.359, 5.168], "atoms": 90, "thickness_between_outer_atoms_A": 23.2, "plane_at_the_interface_before_relaxing": "2 O"}, "electrode": {"bulk_lattice_lengths_A": [2.979, 2.979, 2.979], "atoms": 30, "thickness_between_outer_atoms_A": 8.5, "plane_at_the_interface_before_relaxing": "3 Ru and 3 Al", "strain_in_the_plane": "+0.9% and +0.2%"}, "shortest_distance_across": "2.00 Å, from the electrode's Al to the film's O"}, "definitions": "The permittivity is along the film's normal. For a film of thickness t, 1/C per area is t/(ε ε₀) plus this one interface's inverse capacitance, and a capacitor's other interface adds its own. t counts from where the film would begin if all its atoms had the density of its middle, and each Å by which that plane is moved into the film adds 11.29/ε m²/F. A negative value only means that the film acts thinner than t. The added oxide thickness is the same quantity in Å of SiO₂. The electrode's imperfect screening is included. A small part of that, the Fermi level's rise within its bands, was worked out from its levels outside the program. Here t counts from 1.17 Å above the electrode's highest atom. Our DFT code's own output counts t from the input's dielectric_boundary, midway between the two sides, and lacks that small part, so it prints another value.", "with_relaxed_ions": {"method": "r²SCAN+rVV10, on 5×4 k-points with 0.15 eV of Gaussian smearing. A charged sheet over the film draws in 3×10¹² electrons per cm², and the values come from a straight line through the potential's change in the film. The ions relax in its field, at 0 K, with the film free along its normal and in shear but clamped in its plane. Constant forces cancel those that the first relaxation left.", "program": "Our DFT code (PAW, 500 eV)", "known_error": "The permittivity was a median of 4% from measurements at room temperature, on 39 crystals, but four of the five measured above 30 came out 18 to 110% too high. The inverse capacitance failed its check, and in trials on about 40 stacks a thicker film, a tighter relaxation or an electrode's finer k-mesh moved it by up to 0.8 m²/F, but for one that then fell into another structure.", "errors_from_the_lines_bend_and_any_leak_alone": {"permittivity": 0.09, "inverse_capacitance_m2_per_F": 0.05}, "static_permittivity": 15.9, "inverse_interface_capacitance_m2_per_F": -0.5, "added_oxide_thickness_A": -0.2}, "with_frozen_ions": {"method": "r²SCAN+rVV10, on 5×4 k-points with 0.15 eV of Gaussian smearing. A charged sheet over the film draws in 3×10¹² electrons per cm², and the values come from a straight line through the potential's change in the film. The ions are frozen.", "program": "Our DFT code (PAW, 500 eV)", "known_error": "The permittivity was 5% too high on average, against 36 measured crystals. This inverse capacitance wasn't compared with measurements. A k-mesh twice as fine moved it by up to 0.3 m²/F on ten electrodes. VASP repeated it within 0.5 on five of the six stacks that had a value in both codes.", "errors_from_the_lines_bend_and_any_leak_alone": {"permittivity": 0.004, "inverse_capacitance_m2_per_F": 0.03}, "electronic_permittivity": 3.89, "inverse_interface_capacitance_m2_per_F": -0.8, "added_oxide_thickness_A": -0.3}, "bulk_crystal": {"method": "The dielectric response of the film's bulk crystal in r²SCAN+rVV10, along the film's normal, at 0 K and in a fixed cell", "program": "our DFT code", "known_error": "Against measurements, the electronic value was 5% too high on average (41 crystals). The static one was a median of 5% off (43), but up to 60% too high where a mode is soft, and over three times too high in rutile.", "pressure_at_this_lattice_GPa": 0.2, "static_permittivity": 16.0, "electronic_permittivity": 3.89}, "structure": {"about": "As relaxed above. The first 90 atoms are the film's.", "cell_in_the_plane_A": [[5.168, 0.0], [0.0, 7.359]], "symbols": "O O Y O Al Al O Y O O O O Y O Al Al O Y O O O O Y O Al Al O Y O O O O Y O Al Al O Y O O O O Y O Al Al O Y O O O O Y O Al Al O Y O O O O Y O Al Al O Y O O O O Y O Al Al O Y O O O O Y O Al Al O Y O O Ru Al Ru Al Ru Al Ru Al Ru Al Ru Al Ru Al Ru Al Ru Al Ru Al Ru Al Ru Al Ru Al Ru Al Ru Al", "positions_A": "3.53 3.54 39.19; 3.53 0.09 39.19; 2.74 5.49 38.55; 0.44 1.81 38.49; 5.05 0.07 38.20; 5.05 3.56 38.20; 4.97 5.49 38.28; 2.62 1.81 38.14; 1.51 3.95 37.26; 1.51 7.04 37.26; 4.14 3.35 36.64; 4.14 0.28 36.64; 0.13 5.49 35.95; 2.16 1.81 35.76; 2.59 0.00 35.65; 2.59 3.63 35.65; 3.01 5.49 35.60; 5.13 1.81 35.30; 1.08 3.98 34.54; 1.08 7.01 34.54; 3.65 3.34 34.05; 3.65 0.29 34.05; 2.55 5.49 33.28; 0.45 1.81 33.07; 0.02 -0.03 32.96; 0.02 3.66 32.96; 4.76 5.49 32.85; 2.67 1.81 32.68; 1.54 3.98 31.88; 1.54 7.00 31.88; 4.13 3.33 31.40; 4.13 0.30 31.40; 0.09 5.49 30.59; 2.18 1.81 30.42; 2.61 -0.03 30.31; 2.61 3.66 30.31; 3.04 5.49 30.19; 5.13 1.81 30.03; 1.09 3.98 29.21; 1.09 7.01 29.21; 3.67 3.33 28.75; 3.67 0.30 28.75; 2.55 5.49 27.93; 0.46 1.81 27.76; 0.02 -0.03 27.65; 0.02 3.65 27.65; 4.76 5.49 27.54; 2.67 1.81 27.37; 1.54 3.98 26.55; 1.54 7.01 26.55; 4.13 3.33 26.09; 4.13 0.30 26.09; 0.09 5.49 25.27; 2.18 1.81 25.11; 2.61 -0.02 25.00; 2.61 3.65 24.99; 3.04 5.49 24.88; 5.13 1.82 24.72; 1.09 3.98 23.90; 1.09 7.01 23.90; 3.67 3.33 23.43; 3.68 0.30 23.44; 2.55 5.50 22.62; 0.46 1.81 22.45; 0.03 -0.02 22.34; 0.03 3.65 22.34; 4.77 5.49 22.23; 2.67 1.81 22.05; 1.55 3.97 21.25; 1.55 7.02 21.25; 4.13 3.33 20.78; 4.13 0.29 20.78; 0.09 5.50 19.97; 2.20 1.82 19.76; 2.62 7.32 19.67; 2.61 3.67 19.69; 3.04 5.49 19.58; 5.13 1.80 19.41; 1.07 3.97 18.62; 1.10 7.02 18.61; 3.66 3.39 18.10; 3.69 0.26 18.09; 2.61 5.46 17.26; 0.35 1.80 17.17; 0.09 7.30 17.05; 5.19 3.70 17.08; 4.81 5.53 16.88; 2.58 1.83 16.81; 1.52 3.85 16.01; 1.67 7.11 16.00; 4.72 6.12 6.00; 2.13 6.12 6.03; 1.27 4.90 8.09; 0.41 7.35 8.06; 4.71 6.11 10.17; 2.12 6.12 10.16; 1.26 4.91 12.29; 0.36 7.33 12.26; 4.59 6.15 14.52; 2.13 6.17 14.27; 1.27 1.22 6.00; 3.85 1.22 6.03; 2.99 7.35 8.09; 2.13 2.44 8.06; 1.28 1.21 10.17; 3.87 1.22 10.17; 2.96 7.34 12.21; 2.14 2.46 12.29; 1.20 1.15 14.30; 3.85 1.20 14.16; 2.99 3.67 6.00; 0.41 3.67 6.03; 4.71 2.44 8.09; 3.85 4.90 8.06; 2.98 3.68 10.18; 0.41 3.67 10.17; 4.74 2.47 12.24; 3.84 4.90 12.33; 3.10 3.59 14.45; 0.47 3.68 14.32"}, "run_times": ["structure search with the learned potential PET-MAD and D3 (120 atoms): 265 s on 16 vCPUs (AMD EPYC).", "r²SCAN+rVV10 relaxation of the stack in our DFT code (120 atoms): 632 s on 16 vCPUs (AMD EPYC).", "r²SCAN+rVV10 gating of the stack with frozen ions in our DFT code (120 atoms): 588 s on 16 vCPUs (AMD EPYC).", "r²SCAN+rVV10 gating of the stack with relaxed ions in our DFT code (120 atoms): 1,742 s on 32 vCPUs (AMD EPYC).", "r²SCAN+rVV10 dielectric response of the bulk crystal in our DFT code (20 atoms): 76 s on 16 vCPUs (AMD EPYC)."]}